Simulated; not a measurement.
{"formula": "Sr2Ni4InAs3", "space_group": "P-4m2", "property": "Bader charges", "method": {"name": "r²SCAN, with Bader's analysis of the density", "program": "our DFT code", "known_error": "In our tests on over 100 crystals, our DFT code's and VASP's mean charges of an element differed by 0.01 e in the median, and by about 0.3 e at most, in perchlorates, where our DFT code's match a calculation with all the electrons."}, "notes": ["Sites are numbered by element in the order of the structure's list, and are given only where an element's atoms differ by 0.05 e or more.", "A Bader charge is not an oxidation state: in a salt it's usually smaller, and in an alloy it also counts how the atoms share the space.", "Our own script averages the atoms' charges, and gives any maximum of the density on a bond between two like atoms of a non-metal or metalloid to those atoms.", "Electrons between the atoms, as in an electride, count as an atom's unless the density has a maximum there."], "values": {"mean_charges_e": {"Sr": 1.36, "Ni": -0.18, "In": 0.23, "As": -0.74}, "charges_of_unlike_sites_e": {"Ni1": -0.03, "Ni2": -0.02, "Ni3": -0.34, "As1": -0.7, "As2": -0.76}, "mean_basin_volumes_Å3": {"Sr": 17.3, "Ni": 14.8, "In": 19.6, "As": 21.7}}, "structure": {"cell": {"a": 4.226, "c": 9.999}, "sites": [["Sr", "2g", 0, 0.5, 0.2382], ["Ni", "1a", 0, 0, 0], ["Ni", "1b", 0.5, 0.5, 0], ["Ni", "2g", 0, 0.5, 0.6394], ["In", "1c", 0.5, 0.5, 0.5], ["As", "1d", 0, 0, 0.5], ["As", "2g", 0, 0.5, 0.8789]], "relaxed_in": "r²SCAN", "starting_structure": "a calculated one from the Alexandria database"}, "ground_state": {"method": "r²SCAN", "program": "our DFT code", "energy_above_hull_meV_per_atom": 98, "magnetic_order": "none"}, "repeats": [{"of": "Bader's analysis", "report": ["The program critic2 divided VASP's r²SCAN density of our DFT code's structure among the atoms by Bader's method.", "Bader charges, in e, as each element's mean: Sr +1.36, Ni −0.18, In +0.23 and As −0.74.", "Where an element's atoms differ, their charges by site are: Ni1 −0.03, Ni2 −0.03, Ni3 −0.34, As1 −0.70 and As2 −0.76."]}], "run_times": {"this_property": ["Our DFT code, r²SCAN single point with Bader charges (10 atoms, 486 k-points): 33 s on 4 vCPUs (AMD EPYC)."]}}